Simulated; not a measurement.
{"formula": "BaGaAl", "space_group": "C2", "property": "Bader charges", "method": {"name": "r²SCAN, with Bader's analysis of the density", "program": "our DFT code", "known_error": "In our tests on over 100 crystals, our DFT code's and VASP's mean charges of an element differed by 0.01 e in the median, and by about 0.3 e at most, in perchlorates, where our DFT code's match a calculation with all the electrons."}, "notes": ["A Bader charge is not an oxidation state: in a salt it's usually smaller, and in an alloy it also counts how the atoms share the space.", "Our own script averages the atoms' charges, and gives any maximum of the density on a bond between two like atoms of a non-metal or metalloid to those atoms.", "Electrons between the atoms, as in an electride, count as an atom's unless the density has a maximum there."], "caution": "The crystal's structure or ground state is in some doubt; see the notes after the results.", "values": {"mean_charges_e": {"Ba": 1.18, "Ga": -1.27, "Al": 0.1}, "mean_basin_volumes_Å3": {"Ba": 30.7, "Ga": 32.5, "Al": 25.0}}, "structure": {"cell": {"a": 8.238, "b": 10.431, "c": 4.492, "beta": 113.86}, "sites": [["Ba", "2a", 0, 0, 0], ["Ba", "2b", 0, 0.3812, 0.5], ["Ga", "4c", 0.1622, 0.6277, 0.2279], ["Al", "4c", 0.1605, 0.7435, 0.7285]], "relaxed_in": "r²SCAN", "starting_structure": "a calculated one from the Alexandria database"}, "ground_state": {"method": "r²SCAN", "program": "our DFT code", "energy_above_hull_meV_per_atom": 55, "magnetic_order": "none"}, "notes_on_the_results": {"notes": ["The remaining notes are on the crystal's structure and ground state.", "The crystal lies 55 meV per atom above another structure of this formula, one from Alexandria in space group P4/nmm."]}, "run_times": {"this_property": ["Our DFT code, r²SCAN single point with Bader charges (6 atoms, 528 k-points): 54 s on 4 vCPUs (Intel Xeon)."]}}